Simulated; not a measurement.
{"property": "binding of a point defect to a dislocation", "host": "BAs", "host_structure": "zinc-blende", "dislocation": "90° Shockley partial", "burgers_vector": "1/6⟨112⟩, 1.95 Å long", "line": "⟨110⟩", "glide_plane": "{111}", "core": "B core", "form": "glide set, with the double-period reconstruction", "defect": "As vacancy", "series": ["Substitutes for As, and its vacancy, at the 90° Shockley partial (B core; double period) in BAs, by defect", "As vacancy at the dislocations of BAs, by dislocation"], "definition": "The defect's energy in the perfect crystal less that at its best place found at the core, each over the same cell without it, so that a positive value means attraction. The defect is defined by the atoms added and removed, and may take any shape. The main value has the Fermi level at the middle of each method's own gap, and on each side the charge that HSE06 makes stable there, among those found. The cores' own bands keep their filling.", "cell": "A periodic cell of 576 atoms, 13.5 Å long along the line, has two straight dislocations of opposite sign, joined by a ribbon of intrinsic stacking fault. Each lies 17 Å from the nearest other, and the cell was strained to cancel its mean stress, except along the line. The two cores are chemically unlike, and can carry opposite charges, which shifts each one's electrostatic potential. One dislocation takes the defect.", "method": "Plane-wave PAW DFT in our DFT code, at 0 K, with no vibrations or spin–orbit coupling. Every run has a cutoff of 330 eV (the middle of its fade, and below the program's default for many elements), with our DFT code's larger frozen core for As, and Gaussian smearing of 0.01 eV. r²SCAN relaxed the structures, at its own lattice. The values in HSE06 and a dielectric-dependent r²SCAN hybrid (10.7% exact exchange, which is 1/ε∞ in r²SCAN) are single points on those. Each supercell's energy follows our DFT code's search for lower electronic states, magnetic ones included. The reference is a perfect supercell of 576 atoms with the same length along the line. Forces are under 0.02 eV/Å, at the k-point (¼, ¼, ¼). Charged cells have Kumagai and Oba's correction, with r²SCAN's static permittivity (a mean of 9.4), and the two cells are aligned by the potential at the atoms farthest from the cores. A charge counts only where our own test finds its carriers bound to the defect, and not spread through the cell or along a core. A carrier that only a hybrid's own relaxation would trap is missed.", "search": "At the core the learned potential PET-MAD made 65 relaxations, from unlike sites and from random leaps. At each charge of the main search another learned potential relaxed 45 starts. In 156 more in all, a neighbour had filled the vacancy. DFT relaxed 37 structures: the lowest of those and some sites picked for their strain or bonding, and at other charges its own lowest and some with a bond opened. The perfect crystal was searched likewise, with 14 in DFT.", "known_errors": "This kind of calculation missed its small check against measurements. In Si, r²SCAN binds neutral O 44% and neutral B 90% more strongly than measured, and neutral Au 53% more weakly, though measurements average over sites. A weaker check of sites, mostly against images of nitride alloys, passed with 9 of 10: in eight cases in GaN, AlN and diamond (four from one experiment) r²SCAN puts the solute on the observed side of the core, as its size alone would, and in GaN it picks the dislocation that gathers more Al, but not the one that gathers more Mg. Binding energies in other hosts, and the charge levels, are unchecked. In 15 repeats, a cell with 1.8 times the atoms changed r²SCAN's binding by 0.025 eV (3%) on average, and by up to 0.08 eV (20%) for a charged dopant in GaAs. In 5, a longer line changed it by 0.016 eV (1%) on average. In 29 random cases, two searches from different seeds, one twice as wide and neither with exchanges of atoms, gave main values within 0.05 eV in 25. For a vacancy and an interstitial in SiC they differed by 0.6 and 0.7 eV (19 and 66%). In 6 cases the energy at some charge differed by over 0.1 eV, so the other charges and the levels are less sure. On 67 bindings in 14 semiconductors, r²SCAN in VASP differed by 0.024 eV (2%) on average, and at most by 0.18 eV (43%), for Cu in InP. That leaves out five in which VASP ended in another spin state, and those in which it gave no value. In 58 tests of r²SCAN, PBEsol and RPBE on small cells, these settings gave forces within 0.5% of those at 600 eV with the default cores.", "doubts": ["A charged defect's binding here includes the electrostatic potential of a charged line, which depends on the distance to the other core, and in a real crystal on its screening.", "Some of these results are doubtful; see the notes after them."], "charge": {"at_the_core": -1, "in_the_perfect_crystal": -1}, "binding_energy_eV": {"r²SCAN": 0.66, "HSE06": 0.73, "dielectric-dependent r²SCAN hybrid": 0.69}, "second_code": {"about": "r²SCAN single points on the same structures and k-points, in VASP at 520 eV with its own PAW files and from the same starting moments, with the charge −1 on both sides.", "binding_eV": {"VASP": 0.67, "our DFT code": 0.66}}, "by_charge": {"+3": {"r²SCAN at the core": "3 As + 2 B at 2.17–2.71 Å from the defect's middle, 0.0 μB, but not stable while the clean core is neutral, so the core itself may hold these carriers", "r²SCAN in the perfect crystal": "leaves holes in a band"}, "+2": {"r²SCAN at the core": "3 As + 1 B at 2.16–2.65 Å from the defect's middle, 1.0 μB, but not stable while the clean core is neutral, so the core itself may hold these carriers", "r²SCAN in the perfect crystal": "not calculated"}, "+1": {"r²SCAN at the core": "3 As + 2 B at 2.12–2.67 Å from the defect's middle, 0.0 μB", "r²SCAN in the perfect crystal": "3 As + 1 B at 2.05–2.53 Å from the defect's middle, 0.0 μB", "binding_eV": {"r²SCAN": 0.98, "HSE06": 1.29}}, "0": {"r²SCAN at the core": "3 As + 4 B at 2.20–2.67 Å from the defect's middle, 1.0 μB", "r²SCAN in the perfect crystal": "3 As + 1 B at 2.04–2.53 Å from the defect's middle, 1.0 μB", "binding_eV": {"r²SCAN": 0.92, "HSE06": 1.14}}, "−1": {"r²SCAN at the core": "3 As + 4 B at 2.09–2.67 Å from the defect's middle, 0.0 μB", "r²SCAN in the perfect crystal": "3 As + 1 B at 2.03–2.53 Å from the defect's middle, 2.0 μB", "binding_eV": {"r²SCAN": 0.66, "HSE06": 0.73}}, "−2": {"r²SCAN at the core": "not calculated", "r²SCAN in the perfect crystal": "3 As + 1 B at 1.99–2.52 Å from the defect's middle, 1.0 μB"}, "−3": {"r²SCAN at the core": "changes the other dislocation's bonds, probably by passing carriers to it", "r²SCAN in the perfect crystal": "3 As + 1 B at 1.97–2.51 Å from the defect's middle, 0.0 μB"}}, "charge_levels": {"about": "Transitions between the charges that count, in eV above the perfect crystal's valence edge, so with no shallow, hydrogen-like ones. HSE06 has only the charges that r²SCAN makes stable, or nearly so, in or near its gap, at the core or in the crystal. The core's are given only within the window in which the clean core stays neutral, as judged by the clean array's bands and by opening a bond to trap two carriers.", "r²SCAN": {"crystal's_gap": 1.4, "in_the_perfect_crystal": {"+1/0": 0.02, "0/−1": 0.21, "−1/−2": 0.83, "−2/−3": 1.25}, "window": [0.11, 0.54], "at_the_core": {"0/−1": 0.47}, "binding_eV_with_the_Fermi_level_at_the_window's_ends": [0.92, 0.66]}, "HSE06": {"crystal's_gap": 1.84, "in_the_perfect_crystal": {"+1/0": 0.04, "0/−1": 0.3, "−1/−2": 1.12, "−2/−3": 1.53}, "window": [0.13, 0.98], "at_the_core": {"+1/0": 0.19, "0/−1": 0.71}, "binding_eV_with_the_Fermi_level_at_the_window's_ends": [1.2, 0.73]}}, "structures_in_r²SCAN": {"about": "Of the main states. Atoms are given in Å from the middle of the defect, with z along the line, and at the core y normal to {111}. The crystal's nearest neighbours are 2.07 Å apart.", "clean_core": {"period_ang": 6.77, "in_6.77_ang_of_line": {"rings_of_3_4_5_or_7_atoms": {"5": 4, "7": 8}, "atoms_without_their_four_usual_neighbours": {"B bonded to 3 As and 1 B": 4}}, "shortest_and_longest_bonds_ang": {"B–As": [2.0, 2.22], "B–B": [1.79, 1.79]}, "least_and_greatest_bond_angle_deg": [91, 134]}, "at_the_core": {"ang_from_the_core's_middle": 0.6, "side": "level with its middle", "nearest_atoms": "3 As + 4 B at 2.09–2.67 Å from the defect's middle", "moment_added_to_the_cell_muB": 0.0, "charge_correction_eV": 0.08, "atoms": ["As 0.54 2.01 0.15", "As 0.78 -0.59 -1.95", "B -1.67 0.05 -1.51", "As -2.48 -0.66 0.28", "B 0.04 0.17 2.58", "B 1.28 -0.82 2.11", "B -1.64 0.17 2.10", "B 0.66 -2.70 -1.60", "B -0.25 2.79 -1.59", "B 0.85 -2.53 1.86", "B 2.93 0.01 -1.48", "As -2.12 2.07 -1.55", "B -0.35 2.96 1.75", "B 2.90 -0.14 1.92", "As -2.19 2.16 1.88", "B -2.39 -2.76 0.20", "B 2.41 2.78 0.17"]}, "in_the_perfect_crystal": {"nearest_atoms": "3 As + 1 B at 2.03–2.53 Å from the defect's middle", "moment_added_to_the_cell_muB": 2.0, "charge_correction_eV": 0.1, "shape": "An atom of the other element has filled the vacancy, which leaves an antisite and a vacancy of that element.", "atoms": ["As -0.01 2.03 0.01", "As -1.92 -0.67 0.01", "As 0.95 -0.67 1.67", "B 1.19 -0.84 -2.06", "B 0.12 -0.09 -3.23", "B 1.00 -2.55 -1.72", "B 2.73 -0.09 -1.72", "B -0.96 2.74 -1.68", "B 1.94 2.74 0.00", "B -2.91 -0.01 -1.68", "B 2.91 0.00 1.68", "B 0.97 -2.74 1.68", "B -1.94 -2.74 0.00", "B -0.97 2.75 1.69", "B -2.92 0.00 1.69", "B 0.00 0.00 3.38"]}}, "notes_on_the_results": {"doubts": ["In r²SCAN the clean cell would itself take up charge at that Fermi level, so the neutral line isn't the true reference there."]}, "run_times": ["r²SCAN relaxation of the host alone in the dipole's cell, with a search for lower electronic states, in our DFT code (576 atoms): 20 s on one H100.", "a search of a defect's sites and shapes, with the learned potential PET-MAD, 2 runs (576 atoms): 217 to 404 s each on 16 vCPUs (AMD EPYC, AMD EPYC 9755).", "r²SCAN relaxation of the defect in the dipole's cell, with a search for lower electronic states, in our DFT code, 37 runs (575 atoms): 22 to 65 s each on one H100.", "relaxations with a learned potential, and not DFT, 24 runs (575 atoms): 3 to 16 s each on one shared H100.", "HSE06 single point of the defect in the dipole's cell, with a search for lower electronic states, in our DFT code, 5 runs (575 atoms): 37 to 96 s each on one H100.", "HSE06 single point of the host alone in the dipole's cell, with a search for lower electronic states, in our DFT code (576 atoms): 34 s on one H100.", "r²SCAN relaxation of carriers that the clean core traps, in the dipole's cell, with a search for lower electronic states, in our DFT code, 2 runs (576 atoms): 23 to 40 s each on one H100.", "dielectric-dependent r²SCAN hybrid single point of the defect in the dipole's cell, with a search for lower electronic states, in our DFT code (575 atoms): 46 s on one H100.", "dielectric-dependent r²SCAN hybrid single point of the host alone in the dipole's cell, with a search for lower electronic states, in our DFT code (576 atoms): 42 s on one H100.", "r²SCAN relaxation of the host alone in the perfect supercell, with a search for lower electronic states, in our DFT code (576 atoms): 20 s on one H100.", "r²SCAN relaxation of the defect in the perfect supercell, with a search for lower electronic states, in our DFT code, 14 runs (575 atoms): 21 to 139 s each on one H100.", "HSE06 single point of the defect in the perfect supercell, with a search for lower electronic states, in our DFT code, 5 runs (575 atoms): 35 to 46 s each on one H100.", "HSE06 single point of the host alone in the perfect supercell, with a search for lower electronic states, in our DFT code (576 atoms): 38 s on one H100.", "dielectric-dependent r²SCAN hybrid single point of the defect in the perfect supercell, with a search for lower electronic states, in our DFT code (575 atoms): 44 s on one H100.", "dielectric-dependent r²SCAN hybrid single point of the host alone in the perfect supercell, with a search for lower electronic states, in our DFT code (576 atoms): 47 s on one H100."]}